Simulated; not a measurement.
{"formula": "Fe5Rh6Cu", "space_group": "Cmmm", "property": "magnetocrystalline anisotropy and orbital moments", "method": {"name": "r²SCAN with spin–orbit coupling, in the projected form, by second variation, summed by tetrahedra, without the spins' canting", "program": "dft", "known_error": "On 20 ferromagnetic metals in our tests, given their measured structures and orders, it had the measured easy direction for 16 and the anisotropy constant within a factor of two for 10, but another order can reverse its sign. r²SCAN has no unique form for spins that can tilt. On 60 random magnets with small cells, in the DFT code but with smearing, older PAW data and coarser k-meshes, the spin–orbit part in its multicollinear form, which we trust less, differed from the projected form's by a median of 21%, and had the other sign for 6."}, "notes": ["These values belong to the calculated collinear order, which may well not be the real one, and another order would have others.", "The anisotropy field is 2K/M, the magnetic hardness is √(K/μ₀M²), and the bound on the energy product is for a coercivity as large as that field.", "The anisotropy is for 0 K, and includes the dipolar energy. We haven't tested the orbital moments against measurements.", "An element's sites are numbered as they come in the structure.", "The remaining notes are on the crystal's structure and ground state.", "r²SCAN can give a metal moments that are too large, or that the real one lacks, and can choose the wrong order."], "caution": "The crystal's structure or ground state is in some doubt; see the notes after the results.", "values": {"anisotropy_constant_MJ_per_m3": 0.26, "anisotropy_energy_meV_per_magnetic_atom": 0.052, "easy_axis": "b", "direction_is_clear_of_the_k_point_error": true, "anisotropy_field_T": 0.39, "magnetic_hardness_parameter": 0.34, "bound_on_the_energy_product_kJ_per_m3": 398, "spin_magnetisation_T": 1.67, "orbital_moments_μB": {"spins along b": {"Fe1": 0.058, "Fe2": 0.061, "Fe3": 0.064, "Rh1": 0.058, "Rh2": 0.067, "Cu": 0.003}, "spins along a": {"Fe1": 0.057, "Fe2": 0.06, "Fe3": 0.064, "Rh1": 0.064, "Rh2": 0.065, "Cu": 0.002}}}, "structure": {"cell": {"a": 4.226, "b": 12.66, "c": 5.969}, "sites": [["Fe", "2a", 0, 0, 0], ["Fe", "4i", 0, 0.3326, 0], ["Fe", "4j", 0, 0.3381, 0.5], ["Rh", "4l", 0, 0.5, 0.2446], ["Rh", "8n", 0, 0.1692, 0.2495], ["Cu", "2d", 0, 0, 0.5]], "relaxed_in": "r²SCAN", "starting_structure": "a calculated one from the Alexandria database"}, "ground_state": {"method": "r²SCAN", "program": "dft", "energy_above_hull_meV_per_atom": 0, "magnetic_order": "ferromagnetic"}, "notes_on_the_results": {"notes": ["Spin–orbit coupling is added to the collinear state by second variation. In r²SCAN the spin moments within atomic spheres are Fe1 3.44, Fe2 3.46, Fe3 3.46, Rh1 0.99, Rh2 1.06, Cu 0.05 μB. The magnetic atoms are taken to be those of Fe1, Fe2 and Fe3.", "The easiest direction is b. Spins along a cost 0.052 meV per magnetic atom more, and along c, the hardest, 0.052. The barrier between the first two is K = 0.260 MJ/m³, to within about 0.041 from the k-points and how they are summed.", "In meV per magnetic atom, the energy along a less that along b is made of +0.057 from spin–orbit coupling in second variation with smearing, −0.002 from removing the smearing and −0.003 from the dipolar fields between the atoms (without a sample's shape). Half the change in each element's spin–orbit energy is Fe +0.002, Rh +0.049, Cu +0.005. That splits what two elements cause together equally between them, and would add up to the first part if second order were exact.", "Orbital moments are means over a site's atoms, projected on orthogonalised (Löwdin) atomic orbitals, in second variation, and positive where parallel to the atom's spin.", "The dipolar part is summed over the spin density of the run without spin–orbit coupling. It leaves out each atom's field on itself, taking an atom to be all the points that lie nearest to it.", "In its projected form, r²SCAN sees the spin density only along the direction that is being tested, so a tilt of the spins away from that direction has no exchange field. Symmetry lets the spins cant when they lie along some of these directions. The projected form leaves out the energy of that canting, which can exceed the whole anisotropy, and reverse its sign.", "The finest k-mesh has 2,400 points. The directions' energies are summed on it by tetrahedra, which have no smearing but converge more slowly with the k-mesh. The density, the spin and orbital moments and the elements' shares have a Gaussian smearing of 0.1 eV. The PAW data and the cutoff, of 561 eV, are the defaults of the DFT code.", "The remaining notes are on the crystal's structure and ground state.", "The ground state leaves out spin–orbit coupling, which is strong on Rh, and can change or remove the moments, and with them the order and any gap."]}, "run_times": {"this_property": ["r²SCAN single point (12 atoms, 300 k-points, spin-polarised): 30 s on 8 vCPUs (Intel Xeon).", "NumPy and SciPy, dipolar sum over the spin density: 6 s on 8 vCPUs (Intel Xeon).", "r²SCAN single point with force-theorem magnetic anisotropy, continued from the converged state (12 atoms, 300 k-points, 2,400-point k-mesh for the non-self-consistent bands, spin-polarised): 4.8 min on 8 vCPUs (Intel Xeon).", "Together these used 43 vCPU-minutes."]}}